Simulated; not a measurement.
{"film": "Ni", "face": "Ni(111)", "precursor": "Ni(Me-amd)2", "co_reactants": ["N2O"], "abbreviations": {"HMe-amd": "N,N'-dimethylacetamidine, C4H10N2", "Me-amd": "N,N'-dimethylacetamidinate, C4H9N2"}, "about": "A calculated cycle of thermal atomic layer deposition (ALD), in growth on one face of the film itself, so it says nothing of nucleation on another material. Its values are calculated, and use a measurement only where they say so. The precursor and the process may never have been tried, and volatility wasn't calculated. * marks an adsorbed species, (g) a gas and (s) a solid. Formulas show which atoms are joined, and no multiple bonds.", "caveat": "In rev-vdW-DF2's tests of this slab with Cl, CO and an adatom, a finer k-mesh than the energies' moved an energy of adsorption by up to 0.01 eV (0.8%), a wider cell (where the site was the same) by 0.007 eV (0.4%), and more held layers by 0.01 eV (0.6%), where the percentages are of those energies' mean size. r²SCAN+rVV10 makes the clean slab a stronger magnet than rev-vdW-DF2 does (0.81 μB an atom against 0.65), and can stand apart on it: counted from CH₄ and H₂, it puts a C atom 0.48 eV higher, against at most 0.13 on the pure metals without spin.", "series": ["Thermal ALD on Ni(111) with N2O, in which the metal's precursor changes", "Thermal ALD on Ni(111) from Ni(Me-amd)2, in which the co-reactant changes", "Thermal ALD from Ni(Me-amd)2 and N2O, in which the film or its face changes"], "conditions": "Ni(Me-amd)2 at 10 Pa for 2 s, then N2O at 100 Pa for 10 s, each followed by 5 s in vacuum.", "method": {"slab": "The slab was cut from the crystal at rev-vdW-DF2's lattice (a = 3.497 Å), and is 6.1 Å thick, with its lowest 50% of atoms held. It's a magnet in rev-vdW-DF2, with up to 0.7 μB on an atom, and the learned potentials that proposed its structures take no spin.", "dft": "Plane-wave PAW DFT in our DFT code. Each adsorbed fragment and each step was calculated alone on a slab about 11 to 14 Å wide. Learned potentials proposed poses and paths, and rev-vdW-DF2 gave the structures and the adsorbates' harmonic vibrations. r²SCAN+rVV10, optB88-vdW and RPBE are single points on those. optB88-vdW is close kin to rev-vdW-DF2, so their agreement shows little. RPBE has no dispersion, and can leave a molecule unbound on those structures, which acts as a false barrier to its landing, so its kinetics means little for bulky precursors.", "network": "The steps were listed by rule: the loss of each ligand, the scissions of small fragments, chosen transfers of H and of ligands, and the ways to volatile products. A step outside that list may be faster. A metal complex or silane that any of our cycles doses is taken only in the pose in which it lands, even where a step makes it on the face. Some have a form that is lower by 0.2 to about 2 eV, so such a step can be far too slow. A larger ligand breaks down only by the one or two routes that a rough search with the learned potential PET-MAD found easiest, and takes H in one order. That choice matters: for one Ru precursor, adding other cycles' carbon fragments cut the growth 7 to 600 times, and the precursor's own deposition thousands of times.", "rates": "Harmonic transition-state theory, on the adsorbates' own modes less a saddle's lowest, with those under 50 cm⁻¹ raised to that, and ideal gases with their full entropy. There's no tunnelling, and equivalent paths count once. Diffusion and a molecule's landing in its adsorbed state are assumed to have no barrier. An atom joins or leaves a solid, with no barrier, as a bare adatom. On a flat face a lone one usually lies well above the solid, so the last ligand may leave more easily at a real step or island. A metal atom can also do so with one of the face's O, as at a kink, and in a further run with one halogen. Either can give etching, which may or may not be real. Where DFT's layers of a compound film's own elements, or of Al or Zn, gather into islands, atoms also pass straight between those and the solids, which can speed etching as well as growth, though a step's values are a lone adatom's. Other atoms first have to leave theirs.", "simulation": "Our own mean-field rate equations, with 15 sites a nm² and nothing fitted to measurements, ran from the clean face for up to 100 cycles. Residues can go on building up for thousands, so even a growth that isn't marked as still changing may later fall, or stop. By-products never return, one with a metal, Si or B but no C or H leaves no faster than its vapour pressure in that functional allows (where it isn't also a reactant, and the calculated solids and 100 Pa of O2 can make it up; RPBE's is often many powers of ten above the others', and can give false etching), and the face keeps its structure. In a cycle, residues stay on top and block the face, and a solid that their chemical potentials favour is only noted. The precursor was also run by itself, on the steps that all its cycles on this face share, and once more with its metal's carbides, nitrides, oxides and phosphides free to grow and one atomic layer of the film within reach. Any carbon of its own can also become graphite, with no barrier, in a third such run, and in no other. In those three its own O, and its N except on a nitride, are crowded as its other fragments are. No other solid has a surface of its own, so the model can miss the growth of an oxide that ends a real window. The cycles ended sooner only where they repeated exactly, or were very slow to integrate. Any others are marked as still changing if their deposit varied by over 5% plus 0.005 atoms a nm² in the last 30, unless they swing. A swing's mean can depend on the time steps. Bare foreign adatoms that are under 1e-20 a site name no solid, unless the face also holds islands of them, or bare carbon chains.", "crowding": "A fragment's binding weakens as in DFT's layers of it, or of one with the same two or more atoms other than H, and steeply beyond the densest, which a small cell can make too sharp for a large ligand. Any other, and NH3, is raised by the layer's spreading pressure times its van der Waals footprint, and if it's volatile by at most its binding. Any attraction in DFT's layers is left out, unless single atoms gather into islands. A gas with a calculated vapour pressure counts as volatile above 1e-4 Pa, a sharp switch that can itself start or stop the growth. Only this cycle's own layers lend their curves, so another cycle on this face may crowd the same fragment differently. A molecule that may lie on top of the layer takes almost no room, so one that evaporates slowly can pile up past a layer. A metal complex's saddle is raised as its reactants are, and any other by the mean of its two sides. There are no hydrogen bonds between unlike species, so NH3 and H2O are hindered too much. In 5678 of our rev-vdW-DF2 calculations of a fragment or a saddle in a layer of another, made after this rule was chosen, the mean rise was 0.52 eV, and 0.80 eV by this rule, whose mean error was 0.50 eV (77% of the rises' mean size). 40% of those layers were of O, CO, Cl or F, and 75% on pure metals. A full layer can jam, since a step's products need their whole size in it, which can give a false lack of growth. Growth can be very sensitive to those sizes: making one residue 7% smaller cut one cycle's a hundredfold, and giving fragments that differ only in H their own sizes, in place of one, moved some onsets by over 200 K, in several functionals alike. The model also assumes that H crowds only H, that bare metal atoms crowd only each other, that a co-reactant's own O, N, halogen, Si, B, Al or Zn species crowd only each other (but for O beside a halide or oxide precursor), and that all the rest crowd each other. In DFT's layers those groups do crowd each other. The assumption stands in for a real layer's defects and for reactions on top of it, so the groups' amounts can add up to more than a real face holds. One further run has a single group. Where a layer was calculated in two cells, and its lone fragment binds more strongly in the wider one than in the narrower, that gain is left out, as is any smaller repulsion."}, "checks_against_measurements": ["This model missed our pass mark against published processes (70% of each outcome right, and temperatures within 50 K, better than guessing their median and 75% in order). So did an earlier version, whose cases guided its changes. It ran at its own doses, on flat faces, and is fitted to no case, but wasn't built blind to any. Growth counted, self-limited or not, at any temperature that the paper tried, unless one foreign solid stayed favoured. The figures are rev-vdW-DF2's. Its new cases are too few for a pass. Of 6 processes that grew the metal, it grew it in 3, but all of those are just old cases with one more dose. In 6 that grew an oxide or a nitride, it grew no metal, but nothing else either. For 7 precursors, its temperatures of decomposition were a mean 219 K from the published ones (42% of the absolute temperature; +162 K with its sign), or 120 K (23%; +40 K) if their carbon can become graphite, against 85 K for guessing their median. Many of the published ones are only upper bounds, and one is disputed. On the old cases, which are no test of the changes, it grew the metal in 19 of the 24 that did (RPBE in 4, and rev-vdW-DF2 in 2 if every adsorbate crowds every other), and wrongly in 3 of the 11 that didn't. It was off by 78 K (16%; +58 K) in 18 lowest reported temperatures of growth, against 47 K for guessing, and by 267 K (50%; +255 K) in 8 of decomposition, or 126 K (24%; +37 K) with graphite, against 86 K. Temperatures outside 50 to 650 °C count as those ends, and without graphite 9 of the 15 precursors didn't decompose below 650 °C. Most of the processes that grew the metal burn the ligands of Ru, Rh or Ir, and none confirms the model's growth from a chloride, or of a silicide or an aluminide.", "The model also missed our pass mark on published processes for Co, Cu, Ni, Pt, W and four nitrides, with no silicide or aluminide among them. They were listed beforehand, but the model was then changed after runs on closely related cycles, and a few weren't calculated. In rev-vdW-DF2 it grew the metal in 13 of 15 that did (7 if every adsorbate crowds every other, and 4 in RPBE), though two of those were only a Cu precursor's own decomposition. The count stayed at 13 until more of nitrogen's steps were added, which made it 14, but that came after these results had been seen, so the gain is no test. It grew the metal in just 2 of 12 more that had been set aside as poorer tests. It grew a conducting nitride in 2 of 10 that did, and only from 450 °C. Of 28 that gave an oxide, another nitride or nothing, it wrongly grew the conductor in 11 (4 with that crowding), and nothing in 14. With O₂ or O₃ as the only co-reactant, all 12 processes of Co, Cu, Ni and W really gave oxides, but it gave the metal in 7. It was off by a mean 122 K (23% of the absolute temperature; +89 K with its sign) in 11 lowest reported temperatures of growth, most of all on the nitrides, against 79 K for guessing their median. In 11 temperatures of decomposition, many only bounds and none on Cu or Ni, it was off by 264 K (51%; +264 K), or 135 K (26%; +84 K) with graphite, against 66 K. Those figures count as 650 °C the 2 that didn't grow below that, and the 7 that didn't decompose (1 with graphite).", "Against the tabulated enthalpies of 26 whole reactions of 12 precursors (halides, carbonyls and RuO₄), for each molecule of precursor, the mean absolute error was 1.57 eV (47% of the mean size) in rev-vdW-DF2, 1.59 (47%) in r²SCAN+rVV10, 1.94 (57%) in optB88-vdW and 1.76 (52%) in RPBE. Every one was too far uphill in every method, so the methods' spread doesn't show this error. VASP repeated three of them in all but RPBE, and was a further 0.05 to 0.36 eV uphill (2% to 13% of the error). In rev-vdW-DF2, 93 differences between them of over 0.3 eV (5.1 on average) were 15% off, and 95% had the right sign. So rev-vdW-DF2 missed our pass mark (0.5 eV and 15%). For 3 that burn two precursors' ligands, the mean absolute error was 5.53 eV (8.9% of the mean size) in rev-vdW-DF2, 4.46 (7.1%) in r²SCAN+rVV10, 5.67 (9.1%) in optB88-vdW and 4.88 (7.8%) in RPBE. So rev-vdW-DF2 missed our pass mark (the same).", "Against 15 barriers of small molecules on Ru, Rh, Ir and NiAl, derived from measurements (three are those of functionals that match molecular beams, one of them RPBE), the mean absolute error was 0.41 eV (46% of the mean size) in rev-vdW-DF2, 0.50 (55%) in r²SCAN+rVV10, 0.35 (39%) in optB88-vdW and 0.16 (18%) in RPBE. On average rev-vdW-DF2 put the 7 from the gas 0.56 eV (77%) too low, the 5 splittings on the surface 0.29 eV (31%) too low and the 3 recombinations 0.28 eV (22%) too high. In rev-vdW-DF2, 29 differences between them of over 0.2 eV (0.87 on average) were 58% off, and 86% had the right sign. So rev-vdW-DF2 missed our pass mark (0.2 eV and 25%, with differences under 50% off and 85% right in sign). RPBE met it. Trends between faces are barely tested. No measured case had a halogen, a precursor or a large ligand, or was on Mo or a silicide.", "Against 9 binding energies of H, O and small molecules on Ru, Rh and Ir, derived from measurements, the mean absolute error was 0.33 eV (29% of the mean size) in rev-vdW-DF2, 0.49 (43%) in r²SCAN+rVV10, 0.33 (29%) in optB88-vdW and 0.29 (25%) in RPBE. In rev-vdW-DF2, all of them were too strong. RPBE's error is mostly that of NH₃ and two alkanes, which it binds too weakly or not at all. In rev-vdW-DF2, 7 differences between them of over 0.2 eV (0.61 on average) were 25% off, and 100% had the right sign. So rev-vdW-DF2 missed our pass mark (0.2 eV and 25%, with differences under 50% off and 85% right in sign). Trends between faces are barely tested. No measured case had a halogen, a precursor or a large ligand, or was on Mo or a compound."], "this_network": {"fragments": 94, "steps": {"with a saddle": 178, "with an estimated top": 1}, "layers": 17}, "how_steps_are_given": "Each functional's list is the reaction energy and the barrier (electronic, in eV), and log10 of the rate constant per second at 200, 300 and 400 °C. All are for the bare face, and count from reactants that lie apart, so crowding changes them. A rate is the constant times each reactant's coverage, and a landing's is for one site at its dose's pressure. The bonds and the prefactor are rev-vdW-DF2's, and the prefactor goes with the electronic barrier at 300 °C. The lists of fastest steps rank only scissions, chosen transfers and desorption, and not additions or most other reverse steps, which may be faster.", "cycle": {"simulation": "rev-vdW-DF2's at 350 °C", "outcome": "self-limited growth", "its last cycle's balance for each Ni atom, to two figures, without traces but with side reactions, which an endless supply of gas can make huge": "Ni(Me-amd)2(g) + 6.3 N2O(g) → Ni(s) + 0.082 CH2CO(g) + 2.1 CO2(g) + 4.2 HCN(g) + 1.6 CO(g) + 6.5 H2(g) + 6.1 N2(g) + 0.19 NO(g) + 0.32 H2O(g)", "route": "One closed route along that cycle's net flows, for one unit of Ni. Others run beside it, so its net reaction needn't be the balance.", "net": {"reaction": "Ni(Me-amd)2(g) + 8 N2O(g) → Ni(s) + 4 CO2(g) + 4 HCN(g) + 7 H2(g) + 8 N2(g)", "electronic energy, and free energy at 200, 300 and 400 °C with each gas at 1 bar, in eV": {"rev-vdW-DF2": [-11.28, -22.5, -24.42, -26.36], "r²SCAN+rVV10": [-11.23, -22.46, -24.37, -26.31], "optB88-vdW": [-12.31, -23.54, -25.45, -27.4], "RPBE": [-13.26, -24.48, -26.4, -28.34]}, "agreement": "The functionals agree on the sign at 300 °C, where they differ by up to 2.03 eV, or 8% of its mean size.", "by_other_methods": {"about": "Enthalpy at 298 K, partly from measurement. The gases and the solid's free atoms are in each method, in Gaussians, with rev-vdW-DF2's vibrations. The atoms condense by their elements' measured enthalpies of sublimation (CRC Handbook, 2000), and a compound forms from its elements in rev-vdW-DF2. It has no spin–orbit coupling, whose lowering of a heavy atom would put deposition further downhill. No rate or simulation uses it. Against the tabulated enthalpies of 12 reductions of gaseous halides and oxides by H₂, the mean absolute error was 0.46 eV (20% of the mean size) in ωB97M-V, 0.55 (23%) in ωB97M(2) and 0.35 (15%) in CCSD(T). So ωB97M-V missed our pass mark (0.5 eV and 15%). On the 26 reactions by which the slabs' methods were checked, the mean absolute error was 0.72 eV (21% of the mean size) in ωB97M-V, 0.85 (25%) in ωB97M(2) and 0.32 (9.4%) in CCSD(T). On the 3 that burn ligands, the mean absolute error was 1.68 eV (2.7% of the mean size) in ωB97M-V, 1.68 (2.7%) in ωB97M(2) and 0.32 (2.1%) in CCSD(T) (on the 1 that gave a value). No scored case had Rh or Ir. The double hybrid ωB97M(2) can break down on Ni and Co complexes: it gives 4.0 eV for Ni(CO)4 → Ni + 4 CO, over twice CCSD(T)'s 1.9. No scored case had Co.", "enthalpy_at_25_°C_eV": {"CCSD(T)": -19.17, "ωB97M-V": -19.05, "ωB97M(2)": -18.28}}}, "doses": [{"dose": "Ni(Me-amd)2", "sum": "Ni(Me-amd)2(g) → Ni(s) + 4 HCN(g) + 7 H2(g) + 2 C2*", "steps": [{"step": "Ni(Me-amd)2(g) → Ni(Me-amd)2*", "rev-vdW-DF2": [-3.37, 0.0, 3.7, 3.7, 3.7], "r²SCAN+rVV10": [-3.81, 0.0, 3.7, 3.7, 3.7], "optB88-vdW": [-3.37, 0.0, 3.7, 3.7, 3.7], "RPBE": [0.29, 0.29, -11.0, -10.4, -9.9]}, {"step": "Ni(Me-amd)2* → Ni(CH3NC(CH3)NCH2)(Me-amd)* + H*", "rev-vdW-DF2": [-0.22, 0.6, 8.1, 9.0, 9.6], "r²SCAN+rVV10": [-0.15, 0.65, 7.5, 8.5, 9.2], "optB88-vdW": [-0.14, 0.7, 7.0, 8.1, 8.9], "RPBE": [-0.05, 0.75, 6.5, 7.7, 8.5], "bonds_at_the_saddle": "C–H 1.52 Å", "log10_prefactor": 14.3}, {"step": "Ni(CH3NC(CH3)NCH2)(Me-amd)* → Ni(Me-amd)* + CH3NC(CH3)NCH2*", "note": "Its top is the highest of several saddles.", "rev-vdW-DF2": [0.31, 0.99, 4.6, 6.4, 7.7], "r²SCAN+rVV10": [0.08, 0.76, 7.0, 8.5, 9.5], "optB88-vdW": [0.18, 0.97, 4.9, 6.7, 7.9], "RPBE": [-0.65, 0.55, 9.3, 10.3, 11.1], "bonds_at_the_saddle": "Ni–N 2.63 Å", "log10_prefactor": 15.2}, {"step": "CH3NC(CH3)NCH2* → CH3NC(CH3)NCH* + H*", "times": "2", "rev-vdW-DF2": [-0.09, 0.57, 8.6, 9.4, 10.0], "r²SCAN+rVV10": [-0.03, 0.6, 8.2, 9.1, 9.8], "optB88-vdW": [0.01, 0.68, 7.4, 8.5, 9.2], "RPBE": [0.04, 0.68, 7.4, 8.5, 9.2], "bonds_at_the_saddle": "C–H 1.62 Å", "log10_prefactor": 14.4}, {"step": "CH3NC(CH3)NCH* → CH3NC(CH3)NC* + H*", "times": "2", "rev-vdW-DF2": [-0.38, 0.49, 9.2, 9.9, 10.4], "r²SCAN+rVV10": [-0.22, 0.64, 7.6, 8.6, 9.3], "optB88-vdW": [-0.38, 0.5, 9.0, 9.8, 10.3], "RPBE": [-0.53, 0.31, 11.1, 11.5, 11.7], "bonds_at_the_saddle": "C–H 1.45 Å", "log10_prefactor": 14.2}, {"step": "CH3NC(CH3)NC* → CH2NC(CH3)NC* + H*", "times": "2", "rev-vdW-DF2": [0.06, 0.78, 5.8, 6.9, 7.8], "r²SCAN+rVV10": [0.16, 0.83, 5.2, 6.5, 7.4], "optB88-vdW": [0.13, 0.89, 4.6, 6.0, 6.9], "RPBE": [0.33, 1.03, 3.2, 4.8, 5.9], "bonds_at_the_saddle": "C–H 1.54 Å", "log10_prefactor": 13.8}, {"step": "CH2NC(CH3)NC* → CHNC(CH3)NC* + H*", "times": "2", "rev-vdW-DF2": [-0.18, 0.5, 9.0, 9.7, 10.2], "r²SCAN+rVV10": [-0.24, 0.44, 9.7, 10.3, 10.7], "optB88-vdW": [-0.07, 0.62, 7.7, 8.7, 9.4], "RPBE": [-0.06, 0.67, 7.2, 8.3, 9.0], "bonds_at_the_saddle": "C–H 1.64 Å", "log10_prefactor": 14.1}, {"step": "CHNC(CH3)NC* → CNC(CH3)NC* + H*", "times": "2", "rev-vdW-DF2": [-0.72, 0.18, 13.0, 13.1, 13.1], "r²SCAN+rVV10": [-0.7, 0.17, 13.0, 13.1, 13.1], "optB88-vdW": [-0.7, 0.22, 12.5, 12.8, 12.9], "RPBE": [-0.85, 0.03, 13.0, 13.1, 13.1], "bonds_at_the_saddle": "C–H 1.44 Å", "log10_prefactor": 14.6}, {"step": "2 H* → H2*, with no saddle by assumption", "times": "7", "note": "Many starts of H2* fell apart as they relaxed on the learned potential PET-MAD, so the simulation lets it split and rejoin with no saddle, beside any path that has one. DFT didn't test that.", "reaction_energy_eV": {"rev-vdW-DF2": 0.82, "r²SCAN+rVV10": 0.85, "optB88-vdW": 0.79, "RPBE": 0.76}}, {"step": "H2* → H2(g)", "times": "7", "rev-vdW-DF2": [0.26, 0.26, 11.8, 12.2, 12.4], "r²SCAN+rVV10": [0.35, 0.35, 10.9, 11.4, 11.7], "optB88-vdW": [0.2, 0.2, 12.5, 12.7, 12.9], "RPBE": [0.0, 0.0, 13.0, 13.1, 13.1], "log10_prefactor": 14.4}, {"step": "NiO(Me-amd)* → NiO* + Me-amd*", "rev-vdW-DF2": [0.6, 0.78, 5.1, 6.6, 7.6], "r²SCAN+rVV10": [0.51, 0.69, 6.1, 7.4, 8.3], "optB88-vdW": [0.59, 0.75, 5.4, 6.9, 7.9], "RPBE": [0.33, 0.61, 6.9, 8.1, 8.9], "bonds_at_the_saddle": "Ni–N 2.79 Å", "log10_prefactor": 13.5}, {"step": "Me-amd* → CH3NC(CH3)NCH2* + H*", "rev-vdW-DF2": [-0.19, 0.55, 8.7, 9.5, 10.1], "r²SCAN+rVV10": [-0.1, 0.64, 7.8, 8.7, 9.4], "optB88-vdW": [-0.12, 0.65, 7.6, 8.6, 9.3], "RPBE": [-0.04, 0.69, 7.3, 8.3, 9.1], "bonds_at_the_saddle": "C–H 1.52 Å", "log10_prefactor": 14.4}, {"step": "NiO* → Ni(s) + O*, as at a kink, with no saddle by assumption", "reaction_energy_eV": {"rev-vdW-DF2": -1.32, "r²SCAN+rVV10": -1.31, "optB88-vdW": -1.27, "RPBE": -1.27}}, {"step": "Ni(Me-amd)* + O* → NiO(Me-amd)*", "rev-vdW-DF2": [-0.26, 0.13, 11.5, 11.7, 11.9], "r²SCAN+rVV10": [-0.29, 0.13, 11.4, 11.6, 11.8], "optB88-vdW": [-0.22, 0.11, 11.6, 11.8, 12.0], "RPBE": [0.07, 0.14, 11.3, 11.5, 11.7], "bonds_at_the_saddle": "Ni–O 2.39 Å", "log10_prefactor": 12.8}, {"step": "CNC(CH3)NC* + O* → CNC(CH2)NC* + OH*", "times": "2", "rev-vdW-DF2": [0.86, 1.38, -1.0, 1.3, 2.9], "r²SCAN+rVV10": [0.67, 1.25, 0.3, 2.4, 3.9], "optB88-vdW": [0.84, 1.4, -1.2, 1.1, 2.8], "RPBE": [0.94, 1.68, -4.2, -1.4, 0.7], "bonds_at_the_saddle": "C–H 1.49 Å, H–O 1.20 Å", "log10_prefactor": 13.4}, {"step": "CNC(CH2)NC* → CH2CNC* + CN*", "times": "2", "rev-vdW-DF2": [0.76, 1.44, -1.5, 1.1, 2.8], "r²SCAN+rVV10": [0.4, 1.38, -0.8, 1.6, 3.3], "optB88-vdW": [0.84, 1.5, -2.1, 0.6, 2.4], "RPBE": [1.3, 1.95, -6.9, -3.4, -0.9], "bonds_at_the_saddle": "C–N 1.92 Å", "log10_prefactor": 13.8}, {"step": "CH2CNC* → CH2C* + CN*", "times": "2", "rev-vdW-DF2": [-0.59, 0.42, 9.3, 10.0, 10.6], "r²SCAN+rVV10": [-0.79, 0.41, 9.4, 10.2, 10.7], "optB88-vdW": [-0.61, 0.4, 9.5, 10.2, 10.7], "RPBE": [-0.59, 0.4, 9.5, 10.3, 10.8], "bonds_at_the_saddle": "N–C 1.84 Å", "log10_prefactor": 13.7}, {"step": "CH2C* → CHC* + H*", "times": "2", "rev-vdW-DF2": [-0.03, 0.84, 5.4, 6.7, 7.6], "r²SCAN+rVV10": [-0.11, 0.75, 6.3, 7.5, 8.3], "optB88-vdW": [0.08, 0.96, 4.1, 5.6, 6.7], "RPBE": [0.16, 1.01, 3.6, 5.2, 6.4], "bonds_at_the_saddle": "C–H 1.34 Å", "log10_prefactor": 14.1}, {"step": "CHC* → C2* + H*", "times": "2", "rev-vdW-DF2": [0.51, 1.3, 1.0, 3.1, 4.7], "r²SCAN+rVV10": [0.42, 1.28, 1.2, 3.3, 4.8], "optB88-vdW": [0.53, 1.35, 0.4, 2.6, 4.2], "RPBE": [0.57, 1.35, 0.4, 2.7, 4.3], "bonds_at_the_saddle": "C–H 1.46 Å", "log10_prefactor": 14.5}, {"step": "OH* → H* + O*", "times": "2", "rev-vdW-DF2": [-0.22, 1.03, 4.0, 5.6, 6.8], "r²SCAN+rVV10": [-0.03, 1.27, 1.5, 3.6, 5.0], "optB88-vdW": [-0.19, 1.09, 3.4, 5.1, 6.3], "RPBE": [-0.18, 1.05, 3.9, 5.5, 6.7], "bonds_at_the_saddle": "O–H 1.32 Å", "log10_prefactor": 14.7}, {"step": "CN* + H* → HCN*", "times": "4", "rev-vdW-DF2": [-0.07, 1.0, 3.3, 5.2, 6.5], "r²SCAN+rVV10": [0.06, 1.1, 2.3, 4.3, 5.7], "optB88-vdW": [-0.07, 1.02, 3.1, 5.0, 6.3], "RPBE": [-0.09, 1.0, 3.3, 5.2, 6.5], "bonds_at_the_saddle": "C–H 1.66 Å", "log10_prefactor": 13.9}, {"step": "HCN* → HCN(g)", "times": "4", "rev-vdW-DF2": [1.7, 1.7, -0.9, 2.2, 4.3], "r²SCAN+rVV10": [1.92, 1.92, -3.2, 0.3, 2.7], "optB88-vdW": [1.55, 1.55, 0.7, 3.5, 5.4], "RPBE": [0.83, 0.83, 8.3, 9.8, 10.8], "log10_prefactor": 17.1}]}, {"dose": "N2O", "sum": "8 N2O(g) + 2 C2* → 4 CO2(g) + 8 N2(g)", "steps": [{"step": "N2O(g) → N2O*", "times": "8", "rev-vdW-DF2": [-0.61, 0.0, 5.1, 5.0, 5.0], "r²SCAN+rVV10": [-0.96, 0.0, 5.1, 5.0, 5.0], "optB88-vdW": [-0.61, 0.0, 5.1, 5.0, 5.0], "RPBE": [0.42, 0.42, -3.0, -2.2, -1.6]}, {"step": "N2O* → N2* + O*", "times": "8", "rev-vdW-DF2": [-2.68, 0.09, 11.8, 11.9, 12.1], "r²SCAN+rVV10": [-2.68, 0.01, 12.6, 12.6, 12.6], "optB88-vdW": [-2.78, 0.08, 11.9, 12.0, 12.1], "RPBE": [-2.91, 0.12, 11.4, 11.6, 11.8], "bonds_at_the_saddle": "N–O 1.41 Å", "log10_prefactor": 12.7}, {"step": "C2* + O* → CCO*", "times": "2", "rev-vdW-DF2": [-0.54, 1.76, -5.3, -2.1, 0.2], "r²SCAN+rVV10": [-0.28, 1.91, -7.0, -3.5, -1.0], "optB88-vdW": [-0.6, 1.76, -5.4, -2.1, 0.2], "RPBE": [-1.0, 1.76, -5.4, -2.1, 0.2], "bonds_at_the_saddle": "C–O 1.77 Å", "log10_prefactor": 13.4}, {"step": "CCO* → CO* + C*", "times": "2", "rev-vdW-DF2": [-0.28, 0.92, 3.3, 4.9, 6.0], "r²SCAN+rVV10": [-0.11, 1.04, 2.0, 3.9, 5.1], "optB88-vdW": [-0.22, 0.98, 2.6, 4.3, 5.5], "RPBE": [0.0, 1.12, 1.1, 3.1, 4.5], "bonds_at_the_saddle": "C–C 1.82 Å", "log10_prefactor": 13.0}, {"step": "N2* → N2(g)", "times": "8", "rev-vdW-DF2": [0.53, 0.53, 10.0, 10.9, 11.4], "r²SCAN+rVV10": [0.59, 0.59, 9.5, 10.4, 11.0], "optB88-vdW": [0.53, 0.53, 10.0, 10.9, 11.4], "RPBE": [0.09, 0.09, 13.0, 13.1, 13.1], "log10_prefactor": 15.6}, {"step": "C* + O* → CO*", "times": "2", "rev-vdW-DF2": [-1.17, 1.65, -4.0, -1.0, 1.2], "r²SCAN+rVV10": [-1.05, 1.74, -5.0, -1.8, 0.5], "optB88-vdW": [-1.19, 1.65, -4.0, -1.0, 1.2], "RPBE": [-1.51, 1.6, -3.4, -0.5, 1.6], "bonds_at_the_saddle": "C–O 1.83 Å", "log10_prefactor": 13.6}, {"step": "CO* + O* → CO2*", "times": "4", "rev-vdW-DF2": [1.13, 1.62, -3.8, -0.8, 1.4], "r²SCAN+rVV10": [1.22, 1.52, -2.7, 0.1, 2.1], "optB88-vdW": [1.07, 1.62, -3.7, -0.7, 1.4], "RPBE": [0.49, 1.59, -3.4, -0.5, 1.6], "bonds_at_the_saddle": "O–C 1.59 Å", "log10_prefactor": 13.5}, {"step": "CO2* → CO2(g)", "times": "4", "rev-vdW-DF2": [0.15, 0.15, 12.5, 12.6, 12.7], "r²SCAN+rVV10": [0.22, 0.22, 11.8, 12.0, 12.2], "optB88-vdW": [0.21, 0.21, 11.9, 12.1, 12.3], "RPBE": [-0.08, 0.0, 13.0, 13.1, 13.1], "log10_prefactor": 14.0}]}]}, "competing_reactions": {"fastest_steps_of_each_reactant_and_ligand": {"Ni(Me-amd)2*": [{"step": "Ni(Me-amd)2* → Ni(CH3NC(CH3)NCH2)(Me-amd)* + H*", "values": "as above"}, {"step": "Ni(Me-amd)2* → Ni(Me-amd)* + Me-amd*", "rev-vdW-DF2": [0.27, 0.94, 5.5, 7.3, 8.5], "r²SCAN+rVV10": [0.03, 0.78, 7.2, 8.7, 9.7], "optB88-vdW": [0.16, 0.85, 6.5, 8.1, 9.2], "RPBE": [-0.67, 0.32, 12.1, 12.7, 13.1], "bonds_at_the_saddle": "Ni–N 2.97 Å", "log10_prefactor": 15.6}, {"step": "Ni(Me-amd)2* + O* → Ni(CH3NC(CH3)NCH2)(Me-amd)* + OH*", "rev-vdW-DF2": [0.0, 1.1, 2.9, 4.7, 6.0], "r²SCAN+rVV10": [-0.11, 1.01, 3.8, 5.5, 6.7], "optB88-vdW": [0.04, 1.13, 2.5, 4.4, 5.7], "RPBE": [0.13, 1.23, 1.5, 3.6, 5.0], "bonds_at_the_saddle": "C–H 1.63 Å, H–O 1.07 Å", "log10_prefactor": 14.4}, {"step": "Ni(Me-amd)2* → Ni(Me-amd)2(g)", "rev-vdW-DF2": [3.37, 3.37, -11.2, -5.0, -0.6], "r²SCAN+rVV10": [3.81, 3.81, -15.9, -8.9, -4.0], "optB88-vdW": [3.37, 3.37, -11.2, -5.0, -0.7], "RPBE": [-0.29, 0.0, 13.0, 13.1, 13.1], "log10_prefactor": 24.6}], "N2O*": [{"step": "N2O* → N2* + O*", "values": "as above"}, {"step": "N2O* → N2O(g)", "rev-vdW-DF2": [0.61, 0.61, 10.2, 11.3, 12.0], "r²SCAN+rVV10": [0.96, 0.96, 6.4, 8.2, 9.4], "optB88-vdW": [0.61, 0.61, 10.1, 11.2, 12.0], "RPBE": [-0.42, 0.0, 13.0, 13.1, 13.1], "log10_prefactor": 16.6}, {"step": "N2O* → NO* + N*", "rev-vdW-DF2": [-1.65, 0.34, 9.8, 10.4, 10.9], "r²SCAN+rVV10": [-1.28, 0.63, 6.8, 7.9, 8.7], "optB88-vdW": [-1.63, 0.37, 9.5, 10.2, 10.7], "RPBE": [-1.65, 0.28, 10.5, 11.0, 11.4], "bonds_at_the_saddle": "N–N 1.61 Å", "log10_prefactor": 13.4}], "Me-amd*": [{"step": "Me-amd* → CH3NC(CH3)NCH2* + H*", "values": "as above"}, {"step": "Me-amd* + O* → CH3NC(CH3)NCH2* + OH*", "rev-vdW-DF2": [0.03, 1.16, 1.2, 3.1, 4.4], "r²SCAN+rVV10": [-0.07, 1.2, 0.9, 2.8, 4.1], "optB88-vdW": [0.07, 1.23, 0.5, 2.5, 3.9], "RPBE": [0.14, 1.5, -2.4, 0.1, 1.9], "bonds_at_the_saddle": "C–H 1.44 Å, H–O 1.17 Å", "log10_prefactor": 13.3}]}, "the_precursor_alone": {"about": "One dose and purge of the precursor on the clean face at 400 °C, in rev-vdW-DF2's simulation.", "gases_given_off_less_taken_up_per_nm2": {"H2(g)": 17, "HCN(g)": 9.5, "Ni(Me-amd)2(g)": -2.4, "C2H2(g)": 0.02}, "left_on_each_nm2": {"C2*": 4.7, "C*": 0.093}, "one_of_its_routes": "Ni(Me-amd)2(g) → Ni(s) + 4 HCN(g) + 7 H2(g) + 2 C2*", "steps": [{"step": "Ni(Me-amd)2(g) → Ni(Me-amd)2*", "values": "as above"}, {"step": "Ni(Me-amd)2* → Ni(CH3NC(CH3)NCH2)(Me-amd)* + H*", "values": "as above"}, {"step": "Ni(CH3NC(CH3)NCH2)(Me-amd)* → Ni(Me-amd)* + CH3NC(CH3)NCH2*", "values": "as above"}, {"step": "Ni(Me-amd)* → Ni* + Me-amd*", "rev-vdW-DF2": [0.19, 0.41, 8.8, 9.5, 10.0], "r²SCAN+rVV10": [0.18, 0.51, 7.7, 8.6, 9.3], "optB88-vdW": [0.21, 0.4, 8.9, 9.6, 10.1], "RPBE": [0.19, 0.33, 9.6, 10.2, 10.6], "bonds_at_the_saddle": "Ni–N 3.47 Å", "log10_prefactor": 13.1}, {"step": "Me-amd* → CH3NC(CH3)NCH2* + H*", "values": "as above"}, {"step": "CH3NC(CH3)NCH2* → CH3NC(CH3)NCH* + H*", "times": "2", "values": "as above"}, {"step": "CH3NC(CH3)NCH* → CH3NC(CH3)NC* + H*", "times": "2", "values": "as above"}, {"step": "CH3NC(CH3)NC* → CH2NC(CH3)NC* + H*", "times": "2", "values": "as above"}, {"step": "CH2NC(CH3)NC* → CHNC(CH3)NC* + H*", "times": "2", "values": "as above"}, {"step": "CHNC(CH3)NC* → CNC(CH3)NC* + H*", "times": "2", "values": "as above"}, {"step": "CNC(CH3)NC* → CNC(CH2)NC* + H*", "times": "2", "rev-vdW-DF2": [0.64, 1.73, -4.0, -1.2, 0.9], "r²SCAN+rVV10": [0.63, 1.79, -4.7, -1.7, 0.4], "optB88-vdW": [0.65, 1.74, -4.2, -1.3, 0.8], "RPBE": [0.76, 2.08, -7.8, -4.3, -1.8], "bonds_at_the_saddle": "C–H 1.83 Å", "log10_prefactor": 14.0}, {"step": "CNC(CH2)NC* → CH2CNC* + CN*", "times": "2", "values": "as above"}, {"step": "CH2CNC* → CH2C* + CN*", "times": "2", "values": "as above"}, {"step": "CH2C* → CHC* + H*", "times": "2", "values": "as above"}, {"step": "CHC* → C2* + H*", "times": "2", "values": "as above"}, {"step": "CN* + H* → HCN*", "times": "4", "values": "as above"}, {"step": "HCN* → HCN(g)", "times": "4", "values": "as above"}, {"step": "2 H* → H2*, with no saddle by assumption", "times": "7", "values": "as above"}, {"step": "H2* → H2(g)", "times": "7", "values": "as above"}, {"step": "Ni* → Ni(s)", "reaction_energy_eV": {"rev-vdW-DF2": -1.17, "r²SCAN+rVV10": -1.26, "optB88-vdW": -1.11, "RPBE": -1.05}}]}, "by_thermodynamics": {"about": "Each reactant's most favourable overall reaction by itself or with the film, whatever its rate, among the calculated solids and this network's gases, by rev-vdW-DF2's free energy at 300 °C.", "Ni(Me-amd)2": {"reaction": "Ni(Me-amd)2(g) → Ni(s) + 7/2 C(s) + 2 N2(g) + 9/2 CH4(g)", "electronic energy, and free energy at 200, 300 and 400 °C with each gas at 1 bar, in eV": {"rev-vdW-DF2": [-3.62, -7.42, -8.11, -8.79], "r²SCAN+rVV10": [-3.66, -7.45, -8.15, -8.83], "optB88-vdW": [-3.75, -7.54, -8.24, -8.92], "RPBE": [-4.39, -8.19, -8.88, -9.56]}, "agreement": "The functionals agree on the sign at 300 °C, where they differ by up to 0.77 eV, or 9% of its mean size."}, "N2O": {"reaction": "Ni(s) + N2O(g) → NiO(s) + N2(g)", "electronic energy, and free energy at 200, 300 and 400 °C with each gas at 1 bar, in eV": {"rev-vdW-DF2": [-1.77, -1.77, -1.76, -1.76], "r²SCAN+rVV10": [-2.92, -2.92, -2.91, -2.91], "optB88-vdW": [-2.06, -2.06, -2.05, -2.05], "RPBE": [-1.43, -1.43, -1.42, -1.42]}, "agreement": "The functionals agree on the sign at 300 °C, where they differ by up to 1.49 eV, or 73% of its mean size."}}, "decomposition_in_the_gas": {"method": "Single points in Gaussian bases in our DFT code, on PBE0-D3(BJ) structures, for the single steps that a search with the learned potential OrbMol-v2 found likeliest. Saddles have transition-state theory's rates, and bonds that break without one a ceiling, from rejoining at every collision. The rates are for 10 Pa of the vapour in 100 Pa of N2, and are forward ones alone, so less is lost where the products rejoin. Surfaces, chains and routes of several steps aren't counted, and can be far faster. Against 5 measured rates of silanes' and aluminium alkyls' eliminations at high pressure, the rates were off by a mean factor of 18.1 in ωB97M-V, 19.8 in PBE0-D3(BJ) and 86.0 in r²SCAN-D4. As free-energy barriers, in ωB97M-V, 8 differences between them of over 0.2 eV (0.68 on average) were 29% off, and 100% had the right sign. So ωB97M-V missed our pass mark (tenfold, with differences under 50% off and 85% right in sign). No transition metal's rate was checked, nor the slowing at low pressure. These rates aren't in the simulation.", "Ni(Me-amd)2": {"fastest_at_400_°C": "Ni(Me-amd)2 → NiH(Me-amd) + CH3NC(CH3)NCH2", "doubts": ["Some of these results are doubtful; see the notes after them."], "log10 of a ceiling on the calculated channels' forward rate per second at 200, 300 and 400 °C": {"ωB97M-V": [-7.4, -2.3, 1.3], "PBE0-D3(BJ)": [-8.8, -3.4, 0.4], "r²SCAN-D4": [-7.5, -3.5, -0.3], "ωB97M(2)": [-10.5, -4.7, -1.8], "CCSD(T)": [-9.3, -5.1, -1.8]}, "notes_on_the_results": {"doubts": ["The fastest channel, Ni(Me-amd)2 → NiH(Me-amd) + CH3NC(CH3)NCH2, needs a change of spin, so its real rate may be lower by many powers of ten.", "ωB97M-V's energy of Ni(Me-amd)2 → NiH(Me-amd) + CH3NC(CH3)NCH2 is 43 kJ/mol below CCSD(T)'s 326 (both electronic), so the main value is unsure.", "The energy of Ni(Me-amd)2 → NiH(Me-amd) + CH3NC(CH3)NCH2 by ωB97M(2) lies 43 kJ/mol outside the other functionals' 283 to 305 (all electronic). Either side may be wrong."]}}, "N2O": {"fastest_at_400_°C": "N2O → N2 + O", "doubts": ["Some of these results are doubtful; see the notes after them."], "log10 of a ceiling on the calculated channels' forward rate per second at 200, 300 and 400 °C": {"ωB97M-V": [-8.2, -5.2, -3.2], "PBE0-D3(BJ)": [-12.3, -8.5, -5.9], "r²SCAN-D4": [-14.2, -10.2, -7.3], "ωB97M(2)": [-8.5, -5.5, -3.4], "CCSD(T)": [-7.4, -4.6, -2.6]}, "notes_on_the_results": {"doubts": ["The fastest channel, N2O → N2 + O, needs a change of spin, so its real rate may be lower by many powers of ten."]}}}}, "simulated_growth": {"about": "Simulated every 25 °C. Growth is the metal's atoms a nm² in the last cycle, and counts from 0.15. It's unlimited, as in chemical vapour deposition, if it's over 30 or if a dose of the precursor by itself still deposits over a quarter as much after 200 to 1,900 s of it, on the shared steps, which lack any traps or routes that this cycle's add. That deposit may then still be changing, by tenfold or more. What one reactant deposits otherwise is named at about that share, and etching is a net loss of the metal. Such rates assume an endless supply of gas. Self-limited growth needn't be saturated, since the cycle may clear the residues that stop a reactant by itself. A window is where growth is self-limited, the metal's share of the deposit is within 9 at.% of the film's, the precursor doesn't go on depositing with its residues, and no foreign solid is named. One is named only if it's favoured at the end of every dose (in unlimited growth, of the precursor's), among the elements and the incomplete set of compounds, nearly all binary, that were calculated. The face also has to hold over one atom a nm² of each of its foreign elements, even if only in whole ligands, so a solid may be favoured within a window too. Of several, the one that gains most for each of its atoms is named, though another may be more stable. All four functionals put every checked deposition from a halide, a carbonyl or RuO4 too far uphill, by about half of its enthalpy's mean size, so a lack of growth, or etching, may be false even where they agree.", "doubt": "With no Hubbard U, rev-vdW-DF2 forms NiO from its elements with a static energy of -1.50 eV, 40% less in size than r²SCAN+rVV10's -2.51, so it may miss an oxide. The precursor's carbon has no sink in the model's main runs, so any that stays shuts the face, and limits the growth by assumption. A lack of deposition by the precursor alone, or a window's upper end, is therefore no sign that it's stable. In the other limit, if its carbon can also become graphite with no barrier, which may be too easy, the precursor alone first goes on depositing at 300 °C in rev-vdW-DF2. Only bare C atoms and chains become graphite, so any other fragments can jam the face, and delay that by over 100 K. Whether rev-vdW-DF2 has a window rests on which adsorbates are assumed to crowd each other.", "rev-vdW-DF2": {"outcomes": {"50 to 125 °C": "no growth of Ni, with solid C favoured", "150 to 250 °C": "self-limited growth, with solid C favoured", "275 to 650 °C": "self-limited growth"}, "°C": [100, 150, 200, 250, 300, 350, 400], "Ni in a cycle": [0, 0.19, 0.65, 2.0, 2.2, 3.0, 4.2], "Ni from the precursor alone, with no sink for its carbon": [0, 0, 0, 0, 0, 0, 0], "Ni from the precursor alone, if its residues can form solids, and its carbon graphite, with no barrier": [0, 0, 0, 0.014, 0.46, 2.5, 13], "still_changing_in_the_last_cycle": "175 to 200 °C", "C left in broken ligands by its first dose": [12, 12, 12, 12, 11, 7.5, 9.5], "at_125_°C_where_the_cycles_give_no_growth": {"left_on_each_nm2": {"O*": 7.0, "CH3C(O)NC*": 3.6, "CHC*": 0.59, "C2H2*": 0.5}, "most_limiting_step": "N2O* → N2* + O*, in the dose and purge of N2O. Its barrier on the bare face is 0.09 eV. Made ten times faster both ways, it raises the growth a few cycles later from 0.039 to 0.081, the most of 32 tried that pile up no residue. Over the last 20 of 200 more cycles the mean growth is 0.081 with that haste, and 0.037 without."}}, "r²SCAN+rVV10": {"outcomes": {"50 to 200 °C": "no growth of Ni, with solid C favoured", "225 to 275 °C": "no growth of Ni, with solid NiO favoured", "300 to 650 °C": "self-limited growth"}, "°C": [100, 150, 200, 250, 300, 350, 400], "Ni in a cycle": [0, 0, 0, 0, 2.7, 3.9, 4.1], "Ni from the precursor alone, with no sink for its carbon": [0, 0, 0, 0, 0, 0, 0], "Ni from the precursor alone, if its residues can form solids, and its carbon graphite, with no barrier": [0, 0, 0, 0.0083, 0.18, 1.8, 8.4], "C left in broken ligands by its first dose": [15, 15, 15, 14, 12, 9.0, 9.4], "at_275_°C_where_the_cycles_give_no_growth": {"left_on_each_nm2": {"O*": 9.5, "CN*": 6.2}, "most_limiting_step": "Ni(Me-amd)2* → Ni(CH3NC(CH3)NCH2)(Me-amd)* + H*, in the dose and purge of Ni(Me-amd)2. Its barrier on the bare face is 0.65 eV. Made ten times faster both ways, it raises the growth a few cycles later from 2.2e-07 to 1.9e-06, the most of 27 tried that pile up no residue. Over the last 20 of 200 more cycles the mean growth is 2.2e-06 with that haste, and 2.3e-07 without."}}, "optB88-vdW": {"outcomes": {"50 to 125 °C": "no growth of Ni, with solid C favoured", "150 to 275 °C": "self-limited growth, with solid C favoured", "300 to 650 °C": "self-limited growth"}, "°C": [100, 150, 200, 250, 300, 350, 400], "Ni in a cycle": [0.0084, 0.16, 0.86, 2.2, 2.5, 3.0, 4.6], "Ni from the precursor alone, with no sink for its carbon": [0, 0, 0, 0, 0.017, 0, 0], "Ni from the precursor alone, if its residues can form solids, and its carbon graphite, with no barrier": [0, 0, 0, 0.0057, 0.35, 2.0, 8.5], "still_changing_in_the_last_cycle": "100 and 200 °C", "C left in broken ligands by its first dose": [12, 12, 12, 12, 11, 7.1, 9.4], "at_125_°C_where_the_cycles_give_no_growth": {"left_on_each_nm2": {"O*": 8.0, "CH3C(O)NC*": 4.5, "CN*": 0.97}, "most_limiting_step": "CN* + H* → HCN*, in the dose and purge of Ni(Me-amd)2. Its barrier on the bare face is 1.02 eV. Made ten times faster both ways, it raises the growth a few cycles later from 0.014 to 0.038, the most of 37 tried that pile up no residue. Over the last 20 of 200 more cycles the mean growth is 0.056 with that haste, and 0.013 without."}}, "RPBE": {"outcomes": {"50 to 650 °C": "no growth of Ni"}, "°C": [100, 150, 200, 250, 300, 350, 400], "Ni in a cycle": [0, 0, 0, 0, 0, 0, 0], "Ni from the precursor alone, with no sink for its carbon": [0, 0, 0, 0, 0, 0, 0], "Ni from the precursor alone, if its residues can form solids, and its carbon graphite, with no barrier": [0, 0, 0, 0, 0, 0, 0], "C left in broken ligands by its first dose": [0, 0, 0, 0, 0, 0, 0], "at_400_°C_where_the_cycles_give_no_growth": {"left_on_each_nm2": {"O*": 4.8}}}, "rev-vdW-DF2, if every adsorbate crowds every other": {"50 to 300 °C": "no growth of Ni, with solid C favoured", "325 to 400 °C": "no growth of Ni, with solid NiO favoured", "425 to 650 °C": "no growth of Ni"}}, "one_simulated_cycle": {"about": "Cycle 4 of rev-vdW-DF2's simulation at 350 °C, on each nm². Only the largest amounts are given.", "doses": [{"dose": "Ni(Me-amd)2", "gases_given_off_less_taken_up": {"H2(g)": 19, "HCN(g)": 12, "CO(g)": 4.5, "Ni(Me-amd)2(g)": -3.0, "H2O(g)": 0.96, "CO2(g)": 0.64, "CH2CO(g)": 0.24}, "left_after_its_purge": {"C2*": 3.0, "O*": 1.4, "C*": 0.12, "CHC*": 0.083}}, {"dose": "N2O", "gases_given_off_less_taken_up": {"N2O(g)": -19, "N2(g)": 18, "CO2(g)": 5.6, "NO(g)": 0.57, "CO(g)": 0.23, "H2(g)": 0.036, "HCN(g)": 0.009}, "left_after_its_purge": {"O*": 8.4, "CN*": 0.56}}]}, "simulated_window_up_to_400_°C": {"rev-vdW-DF2": "275 to 400 °C", "r²SCAN+rVV10": "300 to 400 °C", "optB88-vdW": "300 to 400 °C", "RPBE": "none", "agreement": "The functionals disagree on whether there is one.", "rev-vdW-DF2, if every adsorbate crowds every other": "none", "what the precursor's own deposition leaves of each window if its carbon can also become graphite with no barrier": {"rev-vdW-DF2": "275 to 300 °C", "r²SCAN+rVV10": "300 to 325 °C", "optB88-vdW": "300 °C"}, "caveat": "Within rev-vdW-DF2's window, a long dose of the precursor by itself favours solid C. It might go on decomposing on that solid, which the model can't show, so a real window may end far lower.", "solids_within_a_cycle": "At 350 °C rev-vdW-DF2 favours solid C after Ni(Me-amd)2, by 0.98 eV an atom. The model keeps such atoms on top, for another dose to remove, so a real film may be less pure, or that solid.", "self-limited growth, without the window's other conditions": {"rev-vdW-DF2": "150 to 400 °C", "r²SCAN+rVV10": "300 to 400 °C", "optB88-vdW": "150 to 400 °C", "RPBE": "none"}}}